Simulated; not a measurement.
{"formula": "Pd4PtAu4", "space_group": "I4/mmm", "property": "relaxed structure and formation energy", "method": {"name": "r²SCAN", "program": "our DFT code", "known_error": "On alloys and other crystals with few anions or none in our tests, it missed measured formation enthalpies by 0.05 eV per atom and volumes by 1.5% on average. Its competing phases and elements may have used any of our builds. Put on one zero, their energies agreed within 0.13 meV per atom in nine of ten, but about one magnetic run in fifty ended in another state."}, "notes": ["A learned potential took the relaxation's first steps, and DFT finished it. No distortion of lower symmetry was looked for, except any that an order of spins or orbitals brings, so the crystal may be unstable against one.", "The values with spin–orbit coupling rest on a further run, with no atom moved. All the others leave it out. In our tests on six compounds, our DFT code and VASP differed by 0.01 eV per atom on average in the coupling's effect on the formation energy.", "The hull is built from a list of measured and predicted phases of these elements, in the same method. Most of those were relaxed by a learned potential and then loosely by DFT, which in a few left the potential's cell as it was.", "In our tests the cohesive energies of 22 transition metals missed by 0.4 eV per atom on average, and a compound carries its elements' errors in proportion.", "The states at the Fermi level are averaged over about 0.1 eV.", "The formation energy is relative to fcc Pd (ferromagnetic in r²SCAN, unlike the real metal; the moments lower that metal by about 10 meV per Pd atom), fcc Pt and fcc Au.", "Our list of phases has no other structure of this formula, so none was compared."], "values": {"formation_energy_eV_per_atom": -0.064, "energy_above_hull_meV_per_atom": 34, "cohesive_energy_eV_per_atom": 4.04, "band_gap_eV": 0.0, "states_at_fermi_level_per_eV_per_atom": 0.54, "unenhanced_sommerfeld_coefficient_mJ_per_K2_per_mol_of_atoms": 1.27, "density_g_per_cm3": 16.18, "volume_Å3_per_atom": 16.06, "magnetic_order": "none", "formation_energy_with_spin_orbit_eV_per_atom": -0.075, "band_gap_with_spin_orbit_eV": 0.0, "states_at_fermi_level_with_spin_orbit_per_eV_per_atom": 0.59, "dimensions_of_bonding": 3, "is_polar": false, "nearest_neighbours_Å": {"Pd–Au": 2.81, "Pd–Pt": 2.81}, "neighbours": {"Pd": "6 Au (4 at 2.81 and 2 at 2.87 Å), 2 Pt at 2.81 Å and 4 Pd (2 at 2.82 and 2 at 2.86 Å) [cuboctahedron]", "Pt": "8 Pd at 2.81 Å and 4 Au at 2.81 Å [cuboctahedron]", "Au": "6 Pd (4 at 2.81 and 2 at 2.87 Å), 1 Pt at 2.81 Å and 5 Au (4 at 2.86 and 1 at 2.92 Å) [cuboctahedron]"}, "shortest_distances_of_other_pairs_Å": {"Pt–Pt": 3.96}, "lowest_mixture_of_other_formulas": [{"formula": "PdAu", "space_group": "I4_1/amd", "share_of_atoms": 0.889, "formation_energy_eV_per_atom": -0.111, "structure_is_from": "our own calculations"}, {"formula": "Pt", "share_of_atoms": 0.111}], "energy_above_that_mixture_meV_per_atom": 34}, "structure": {"cell": {"a": 8.547, "c": 3.958}, "sites": [["Pd", "8h", 0.3352, 0.3352, 0], ["Pt", "2a", 0, 0, 0], ["Au", "8i", 0.3289, 0, 0]], "relaxed_in": "r²SCAN", "before_relaxation": {"source": "a calculated one from the Alexandria database", "space_group": "I4/mmm", "cell": {"a": 8.608, "c": 4.016}, "sites": [["Pd", "8h", 0.3352, 0.3352, 0], ["Pt", "2a", 0, 0, 0], ["Au", "8i", 0.3287, 0, 0]]}}, "notes_on_the_results": {"notes": ["No lower state came from starting with parallel or opposed spins."]}, "run_times": {"relaxation_and_ground_state": ["The learned potential PET-MAD, first guess at the structure, which DFT may not use (9 atoms): 11 s on 4 vCPUs (AMD EPYC).", "Our DFT code, r²SCAN single point, 7 runs (9 atoms): from 9 s (320 k-points, light settings) to 20 s (320 k-points, spin-polarised, light settings) on 4 vCPUs (AMD EPYC), summing to 98 s.", "Our DFT code, r²SCAN single point, 3 runs (18 atoms, spin-polarised, light settings): from 15 s (160 k-points) to 31 s (180 k-points) on 16 vCPUs (AMD EPYC), summing to 68 s.", "Our DFT code, r²SCAN relaxation, 2 runs (9 atoms, 5 steps): 9 s (320 k-points) and 12 s (648 k-points) on 16 vCPUs (AMD EPYC).", "Our DFT code, r²SCAN single point with band energies (9 atoms, 320 k-points, bands at 150 k-points): 12 s on 16 vCPUs (AMD EPYC).", "Our DFT code, r²SCAN single point with density of states (9 atoms, 192 k-points, 1,536-point k-mesh for the density of states): 24 s on 4 vCPUs (AMD EPYC).", "Our DFT code, r²SCAN+SOC single point with density of states (9 atoms, 192 k-points, 1,536-point k-mesh for the density of states): 31 s on 16 vCPUs (AMD EPYC).", "Together these used 44 vCPU-minutes."]}}